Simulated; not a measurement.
{"material": "amorphous Sn₅₁Ga₄₉ oxide", "family": "amorphous oxide semiconductors", "design": {"base": "Sn", "second": "Ga", "second_percent": 49, "third": null, "third_percent": 0, "fourth": null, "fourth_percent": 0}, "nominal_atomic_percent": {"Ga": 17.79, "O": 63.7, "Sn": 18.51}, "method": "One cell of this glass, which learned potentials quenched from the melt and DFT then relaxed. One cell's values scatter about the glass's. Springs kept the hot anions from pairing. So fast a quench leaves more disorder than a real glass has, and the composition may really crystallise or unmix. VASP then calculated the cells in r²SCAN+rVV10 at one k-point, without spin. A cell counts as relaxed if no force is over 0.15 eV/Å. A learned potential proposes how the ions follow a strain or a field, and directions in which it slides are pinned. That can leave one cell's modulus a fifth too high. The moduli are Voigt's averages, an upper bound. Neighbours are counted within 1.32 times the cation's usual distance to its three nearest anions, and their means are over the cations. The mean bond length averages each kind of bond's median. The formation energy is from the elements' crystals and molecules, whose runs had their own cutoff and k-meshes, with no correction. The electrons' responses are plain r²SCAN's. ε∞ is from our DFT code, by perturbation theory on a 3×3×3 mesh, with the cells as VASP had relaxed them. The ions' part of κ is VASP's, with Born charges from a finite field at one k-point. The spectrum is VASP's, of independent electrons on a 3×3×3 mesh, with the empty bands raised by HSE06's shift. Tauc's line is fitted where α is 30,000 to 200,000 per cm, and no gap is given where it ends well below the cells' lowest transitions. The index is at 633 nm, from our DFT code's ε∞, with that spectrum's dispersion.", "check_against_measurements": {"summary": "Against measurements on dense films and bulk glasses of oxides and oxynitrides, this method's mean error, and its root-mean-square error in a change, were: density 1% low and 5% (45 cases); Young's modulus 18% low and 21% (29 cases); index 1% high and 3% (34 cases); dielectric constant κ 3% low and 37% (76 cases); Tauc gap 13% low and 23% (31 cases, and 1 with no value). Over amorphous materials of all sorts, they were 1% high and 2% for 50 bond lengths, and 1% high and 13% for 53 coordination numbers. No formation energy or thermal conductivity was compared. Those cases had ε∞ from VASP's finite field at one k-point, so the index and κ with our DFT code's ε∞ haven't been compared with measurements.", "properties": {"density": {"bar": "met", "least_change_taken_as_resolved": "12%"}, "Young's modulus": {"bar": "missed, with an error in a change of 21% (23% among films), against a bar of 11% and 64% for predicting no change", "least_change_taken_as_resolved": "26%"}, "refractive index": {"bar": "missed, with an error in a change of 4.1% among films, against a bar of 3.5% and 19% for predicting no change", "least_change_taken_as_resolved": "7%"}, "dielectric constant κ": {"bar": "missed, with an error in a change of 37% (45% among films), against a bar of 15% and 90% for predicting no change", "least_change_taken_as_resolved": "57%"}, "mean bond length": {"bar": "missed, with an error in a change of 2.7% among films, against a bar of 2% and 22% for predicting no change", "least_change_taken_as_resolved": "4%"}, "mean coordination number": {"bar": "missed, with an error in a change of 13% (15% among films), against a bar of 10% and 69% for predicting no change", "least_change_taken_as_resolved": "17%"}}}, "atoms_in_the_cell": {"Ga": 18, "O": 65, "Sn": 19}, "density_g_per_cm3": 6.077, "youngs_modulus_gpa": 132.224, "mean_coordination": 5.351, "mean_bond_length_angstrom": 2.002, "formation_energy_ev_per_atom": -1.839, "static_dielectric_constant": 15.089, "refractive_index": 2.058, "bulk_modulus_gpa": 115.337, "shear_modulus_gpa": 50.508, "electronic_dielectric_constant": 4.057, "hse06_gap_between_levels_at_gamma_ev": 2.598, "failures": [], "structure_from_the_learned_potential": {"cubic_cell_side_angstrom": 10.775, "positions_angstrom": {"Ga": [[2.627, 5.185, 8.616], [10.398, 4.807, 7.301], [10.119, 8.974, 5.742], [7.2, 9.424, 4.821], [6.258, 3.689, 0.579], [9.708, 1.52, 10.423], [4.491, 10.029, 5.44], [4.542, 4.296, 4.497], [6.689, 1.985, 4.861], [8.497, 3.467, 2.896], [5.714, 6.975, 3.509], [0.3, 10.075, 0.961], [5.684, 5.88, 9.318], [1.565, 10.274, 4.25], [4.035, 2.195, 2.136], [0.936, 3.223, 1.984], [2.458, 10.563, 7.439], [9.718, 4.489, 9.907]], "O": [[6.6, 10.22, 0.122], [7.01, 6.54, 7.039], [4.423, 5.672, 3.165], [7.506, 4.486, 1.648], [3.426, 0.728, 8.795], [6.391, 4.214, 9.54], [6.098, 1.859, 0.715], [9.63, 5.749, 5.759], [10.437, 7.862, 7.418], [1.285, 1.344, 7.761], [1.814, 9.59, 5.99], [8.813, 9.081, 9.221], [3.208, 1.587, 0.382], [0.112, 3.3, 6.181], [5.332, 8.315, 2.216], [4.312, 5.967, 8.131], [7.815, 7.698, 0.932], [2.37, 2.549, 2.986], [9.956, 5.655, 0.481], [4.599, 9.108, 7.058], [3.467, 3.487, 5.867], [0.37, 0.242, 10.02], [5.161, 6.328, 0.289], [7.497, 6.494, 3.725], [2.354, 5.904, 10.306], [0.53, 2.526, 0.314], [7.871, 9.915, 3.15], [5.71, 8.267, 4.863], [10.3, 10.314, 7.039], [2.617, 7.443, 1.715], [9.55, 0.343, 1.294], [8.581, 3.036, 10.334], [9.608, 4.929, 3.078], [5.107, 2.696, 3.727], [6.107, 0.159, 4.994], [0.6, 7.693, 5.03], [4.172, 9.385, 0.036], [3.604, 0.765, 6.198], [10.191, 2.517, 2.885], [4.691, 0.34, 2.152], [0.363, 8.5, 10.772], [8.733, 1.201, 5.307], [4.459, 3.825, 1.146], [6.515, 7.534, 9.197], [1.659, 10.217, 2.165], [8.33, 8.646, 5.982], [0.911, 1.168, 4.905], [7.574, 3.62, 4.484], [1.362, 5.766, 7.438], [0.293, 3.79, 8.87], [3.282, 6.944, 5.733], [1.613, 4.835, 4.389], [1.586, 4.955, 1.75], [9.03, 1.455, 8.458], [10.481, 7.22, 2.488], [9.292, 5.799, 8.63], [5.629, 5.464, 5.4], [6.136, 2.667, 6.592], [10.472, 9.861, 4.049], [7.675, 1.71, 2.941], [8.425, 3.905, 7.141], [5.777, 1.586, 8.82], [3.35, 9.714, 3.981], [3.187, 3.391, 8.697], [1.912, 8.961, 8.393]], "Sn": [[7.681, 5.216, 5.625], [0.862, 6.732, 0.825], [8.608, 6.309, 1.97], [7.425, 2.736, 8.394], [1.733, 2.968, 4.983], [5.03, 7.188, 6.579], [10.21, 1.48, 6.741], [3.514, 9.307, 2.004], [9.443, 0.674, 3.45], [4.335, 2.207, 7.378], [0.11, 6.022, 4.142], [1.853, 2.07, 9.587], [6.053, 8.248, 0.265], [3.538, 5.608, 1.315], [1.749, 7.644, 6.72], [8.388, 7.546, 8.098], [6.709, 0.279, 1.937], [4.801, 0.557, 10.331], [10.729, 9.352, 8.829]]}}, "structure_relaxed_by_dft": {"cubic_cell_side_angstrom": 10.753, "positions_angstrom": {"Ga": [[2.601, 5.153, 8.596], [10.372, 4.8, 7.28], [10.114, 8.945, 5.737], [7.202, 9.409, 4.823], [6.243, 3.686, 0.561], [9.679, 1.518, 10.419], [4.489, 10.012, 5.41], [4.51, 4.303, 4.491], [6.66, 1.995, 4.846], [8.468, 3.463, 2.875], [5.702, 6.956, 3.524], [0.281, 10.051, 0.965], [5.677, 5.879, 9.281], [1.553, 10.235, 4.224], [4.032, 2.183, 2.137], [0.933, 3.223, 1.991], [2.502, 10.502, 7.427], [9.694, 4.482, 9.89]], "O": [[6.602, 10.194, 0.112], [6.985, 6.522, 7.035], [4.401, 5.663, 3.148], [7.478, 4.503, 1.641], [3.441, 0.712, 8.773], [6.367, 4.201, 9.495], [6.085, 1.85, 0.717], [9.616, 5.748, 5.732], [10.425, 7.836, 7.411], [1.298, 1.326, 7.743], [1.784, 9.569, 5.98], [8.797, 9.075, 9.208], [3.201, 1.559, 0.382], [0.119, 3.291, 6.162], [5.329, 8.298, 2.22], [4.289, 5.95, 8.103], [7.804, 7.689, 0.925], [2.365, 2.524, 2.989], [9.935, 5.661, 0.478], [4.527, 9.105, 7.057], [3.452, 3.492, 5.881], [0.387, 0.248, 10.007], [5.154, 6.313, 0.28], [7.503, 6.508, 3.731], [2.343, 5.904, 10.276], [0.521, 2.53, 0.318], [7.867, 9.887, 3.149], [5.692, 8.27, 4.877], [10.261, 10.294, 7.038], [2.616, 7.439, 1.708], [9.501, 0.345, 1.286], [8.542, 3.037, 10.331], [9.604, 4.916, 3.063], [5.088, 2.695, 3.731], [6.106, 0.168, 5.0], [0.62, 7.668, 5.009], [4.166, 9.371, 0.033], [3.598, 0.779, 6.162], [10.164, 2.505, 2.875], [4.697, 0.327, 2.176], [0.355, 8.481, 10.746], [8.712, 1.195, 5.311], [4.438, 3.812, 1.13], [6.492, 7.551, 9.164], [1.649, 10.2, 2.164], [8.313, 8.62, 6.002], [0.878, 1.151, 4.879], [7.558, 3.624, 4.473], [1.358, 5.742, 7.396], [0.311, 3.796, 8.856], [3.281, 6.929, 5.698], [1.622, 4.801, 4.368], [1.586, 4.955, 1.75], [9.022, 1.462, 8.457], [10.47, 7.225, 2.484], [9.26, 5.798, 8.615], [5.616, 5.485, 5.365], [6.117, 2.69, 6.58], [10.433, 9.819, 4.033], [7.651, 1.705, 2.941], [8.419, 3.896, 7.119], [5.788, 1.562, 8.79], [3.337, 9.664, 3.973], [3.187, 3.369, 8.698], [1.924, 8.918, 8.393]], "Sn": [[7.67, 5.217, 5.609], [0.864, 6.725, 0.823], [8.601, 6.311, 1.971], [7.412, 2.733, 8.372], [1.739, 2.938, 4.982], [5.01, 7.185, 6.579], [10.195, 1.479, 6.736], [3.511, 9.288, 1.998], [9.43, 0.681, 3.464], [4.324, 2.207, 7.365], [0.13, 6.004, 4.121], [1.846, 2.038, 9.577], [6.038, 8.23, 0.267], [3.532, 5.601, 1.303], [1.755, 7.622, 6.706], [8.372, 7.55, 8.071], [6.713, 0.267, 1.928], [4.81, 0.553, 10.302], [10.72, 9.332, 8.817]]}}, "run_times": ["r²SCAN response to a field in our DFT code, 4 runs (99 to 102 atoms): 26 to 34 s each on one H100."]}